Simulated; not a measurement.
{"formula": "Cs2TcI5Cl", "space_group": "I4mm", "property": "magnetocrystalline anisotropy and orbital moments", "method": {"name": "r²SCAN with spin–orbit coupling, in the projected form, by second variation", "program": "dft", "known_error": "On insulators with first-row d³ or high-spin d⁵ ions in our tests, it missed the measured anisotropy by up to 0.35 meV per magnetic atom. On eight of those in the DFT code, second variation missed by up to 0.13 meV, which was half of that crystal's measured value, and gave the wrong sign for one with a tiny anisotropy. r²SCAN has no unique form for spins that can tilt. On 60 random magnets with small cells, in the DFT code but with older PAW data and coarser k-meshes, the spin–orbit part in its multicollinear form, which we trust less, differed from the projected form's by a median of 21%, and had the other sign for 6. In the projected form, second variation came within 10% of self-consistent runs for 56 of the 58 of those that had both."}, "notes": ["In the calculated order, spins are opposed in half of the Tc–Tc pairs at 7.95 Å and in all at 7.98 Å. The real crystal's pattern can be another.", "With 4d and 5d ions we have set three insulators against measurements, whose sizes are uncertain by a factor of two or three. For SrRu₂O₆ and NaOsO₃ r²SCAN gave the measured easy axis, but a smaller size, by up to about five times, or fifteen with canting left out. For (NH₄)₂ReF₆, with rubidium standing in for its ammonium, it gave about twice the size that a powder's susceptibility suggests, and the other sign.", "The anisotropy is for 0 K, and includes the dipolar energy. We haven't tested the orbital moments against measurements.", "An element's sites are numbered as they come in the structure.", "The remaining notes are on the crystal's structure and ground state.", "Without a U, the gap in r²SCAN+rVV10 of a compound with moments on an open d shell can be several times too narrow.", "With spin–orbit coupling a gap in r²SCAN+rVV10 is usually too narrow, so it needn't be nearer the real one than the gap without.", "r²SCAN+rVV10 can choose the wrong magnetic order, or give one to a crystal that really has none."], "structure": {"cell": {"a": 7.982, "c": 11.201}, "sites": [["Cs", "4b", 0, 0.5, 0], ["Tc", "2a", 0, 0, 0.2471], ["I", "2a", 0, 0, 0.4906], ["I", "8c", 0.2433, 0.2433, 0.2493], ["Cl", "2a", 0, 0, 0.0348]], "relaxed_in": "r²SCAN+rVV10", "starting_structure": "a calculated one from the Alexandria database"}, "values": {"anisotropy_constant_MJ_per_m3": 0.93, "anisotropy_energy_meV_per_magnetic_atom": 2.1, "easy_axis": "c", "hard_axis": "[1 −1 0]", "direction_is_clear_of_the_known_error": true, "orbital_moments_μB": {"spins along c": {"Tc": 0.111, "I1": 0.016, "I2": -0.007}, "spins along [110]": {"Tc": 0.064, "I1": -0.002, "I2": 0.003}}}, "ground_state": {"method": "r²SCAN+rVV10", "program": "dft", "energy_above_hull_meV_per_atom": 16, "magnetic_order": "antiferromagnetic"}, "notes_on_the_results": {"notes": ["Spin–orbit coupling is added to the collinear state by second variation. In r²SCAN the spin moments within atomic spheres are Tc ±2.11, Cl ±0.06 μB. Without spin–orbit coupling, and on a rough k-mesh, the gap is about 1.2 eV.", "The easiest direction is c. Spins along [110] cost 2.07 meV per magnetic atom more, and along [1 −1 0], the hardest, 2.16. The barrier between the first two is K = 0.93 MJ/m³. The order has less symmetry than the crystal, and this is for the domain whose spins are reversed by the shortest step along [1 −1 1] and kept by that along [111].", "In meV per magnetic atom, the energy along [110] less that along c is made of +2.07 from spin–orbit coupling in second variation and +0.00 from the dipolar fields between the atoms (without a sample's shape). Half the change in each element's spin–orbit energy is Cs −0.01, Tc +0.20, I +1.84, Cl −0.18. That splits what two elements cause together equally between them, and would add up to the first part if second order were exact.", "Orbital moments are means over a site's atoms, projected on orthogonalised (Löwdin) atomic orbitals, in second variation, and positive where parallel to the atom's spin.", "The dipolar part is summed over the spin density of the run without spin–orbit coupling. It leaves out each atom's field on itself, taking an atom to be all the points that lie nearest to it.", "In its projected form, r²SCAN sees the spin density only along the direction that is being tested, so a tilt of the spins away from that direction has no exchange field.", "The finest k-mesh has 128 points, with a smearing of 0.05 eV. The directions are compared by their free energies at that smearing. The PAW data and the cutoff, of 528 eV, are the defaults of the DFT code."]}, "run_times": {"this_property": ["r²SCAN single point (18 atoms, 16 k-points, spin-polarised): 21 s on 8 vCPUs (Intel Xeon).", "NumPy and SciPy, dipolar sum over the spin density: 16 s on 8 vCPUs (Intel Xeon).", "r²SCAN single point with force-theorem magnetic anisotropy, continued from the converged state, 2 runs (18 atoms, 16 k-points, spin-polarised): 63 s and 2.8 min (128-point k-mesh for the non-self-consistent bands) on 8 vCPUs (Intel Xeon).", "Together these used 36 vCPU-minutes."]}}